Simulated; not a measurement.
{"formula": "SrCuCr2O8", "space_group": "P-1", "property": "lattice thermal conductivity", "of": {"temperature_K": 600}, "method": {"name": "the phonons' Boltzmann equation with three-phonon, four-phonon and isotope scattering but none by spins, and wave-like tunnelling between branches, on forces from r²SCAN", "program": "The DFT code, phono3py 4.13 and FourPhonon 1.3, with our own scripts for the force constants", "known_error": "In our tests near 300 K, some in PBEsol, crystals that were too anharmonic for this method or had imaginary modes came out at 0.3 to 4 times the measured value."}, "notes": ["The crystal is taken as perfectly ordered, and any mixing of its elements on one kind of site, as in a solid solution, would usually lower the conductivity, and greatly if their masses differ widely.", "The forces are those of the ferromagnetic state that was calculated, at 0 K. Heat that the spins carry is left out, and so is their scattering of phonons. That scattering would lower the lattice's part, above all where the spins are disordered. In our test at 300 K, MnF₂, MnO and MnTe, and NiO and Fe₂O₃ with a U, came out at 0.7 to 1.4 times their measured conductivities, but Cr₂O₃ at 3.4 times.", "An element's sites are numbered in the order in which the structure lists them.", "Wavevectors q are in the reciprocal axes of the conventional cell.", "The remaining notes are on the crystal's structure and ground state.", "r²SCAN can choose the wrong magnetic order, or give one to a crystal that really has none."], "caution": "Some of these results are doubtful; see the notes after them.", "values": {"conductivity_W_per_m_K": null}, "structure": {"cell": {"a": 4.864, "b": 4.884, "c": 7.579, "alpha": 71.27, "beta": 87.77, "gamma": 62.12}, "sites": [["Sr", "1a", 0, 0, 0], ["Cu", "1f", 0.5, 0, 0.5], ["Cr", "2i", 0.2613, 0.4904, 0.7384], ["O", "2i", 0.0738, 0.4805, 0.3124], ["O", "2i", 0.2428, 0.8586, 0.6689], ["O", "2i", 0.3343, 0.3432, 0.9685], ["O", "2i", 0.4549, 0.7819, 0.3385]], "relaxed_in": "r²SCAN", "starting_structure": "a calculated one from the Alexandria database"}, "ground_state": {"method": "r²SCAN", "program": "dft", "energy_above_hull_meV_per_atom": 61, "magnetic_order": "ferromagnetic", "kind_of_order_is_decided_in_this_method": false}, "notes_on_the_results": {"notes": ["The conductivity isn't settled, since at 600 K the calculated widths of its phonons are on average 13.8% of their frequencies, and we trust this perturbation theory only up to 8%. Without four-phonon scattering, whose calculated rates are unsure once they are so high, the mean width would be 7.6%. The fitted force constants give no imaginary phonon.", "The solution itself came to 0.90 W/(m K), as a mean over directions. That and the figures below may be far off, and count as no values. In our tests, crystals that were too anharmonic mostly came out at 0.4 to 0.9 times their measured conductivities, but CuI at 4 times. The force constants were fitted to the forces in 142 randomly displaced supercells, with Born charges found by perturbation theory with PBEsol+U, on the crystal as relaxed in that, with a U of 2.8 eV on Cr and 7 eV on Cu.", "By direction, the solution came to 0.87 W/(m K) along a, 1.18 along b and 0.83 along c, and its principal values are 0.58, 0.90 and 1.21. The lowest lies 30° from the normal to b and c.", "The heat capacity is 3.00 MJ/(m³ K). In displacements as large as classical thermal motion's, the cubic forces are 20% of the harmonic ones. The strongest bonds set that figure, which says little of a loosely held atom. Over all the modes, most of which carry little heat, the phonons' widths are on average 13.8% of their frequencies, and would be 7.6% without four-phonon scattering. Four-phonon collisions make 34% of the scattering of those that carry the heat.", "Half of the heat is carried by phonons below 75 cm⁻¹, and nine tenths below 415, in a spectrum that reaches 991 and whose widest gap runs from 477 to 837. Half is carried by free paths of over 0.64 nm, in modes that hold 2.9% of the heat capacity. Half is carried by phonons that are faster than 2.0 km/s, and half by those that live longer than 0.40 ps. These medians follow whichever modes still carry the heat, so more scattering can raise them. Those figures are of the mean over directions. In the worst one, half of the heat is carried by modes that hold 1.8% of the heat capacity, and the carriers' velocities have a median component that way of 1.1 km/s, and their lifetimes a median of 0.39 ps. In the best, those are 2.3%, 1.7 km/s and 0.37 ps.", "By frequency, in steps of 100 cm⁻¹ from zero, the shares of the heat are 57, 13, 10, 9, 4, 0, 0, 0 and 2%, with 4% above 900. By branch, counted from the lowest at each wavevector, the first 6 carry 17, 18, 15, 3, 3 and 2%, and the other 30 together 41%.", "These are the 8 modes with the largest shares of the heat on this mesh of 847 wavevectors, each with its number of equivalent wavevectors, its frequency, speed and lifetime, and their joint share: branch 3 at q = (0, 1/11, 0), ×2, 37 cm⁻¹, 5.3 km/s, 3.8 ps, 3.2%; branch 2 at q = (1/11, 0, 0), ×2, 18 cm⁻¹, 2.9 km/s, 6.2 ps, 1.6%; branch 2 at q = (1/11, 1/11, 0), ×2, 21 cm⁻¹, 2.8 km/s, 6.1 ps, 1.5%; branch 2 at q = (0, 1/11, 1/7), ×2, 22 cm⁻¹, 2.9 km/s, 5.1 ps, 1.3%; branch 1 at q = (1/11, 1/11, 0), ×2, 19 cm⁻¹, 2.6 km/s, 5.7 ps, 1.2%; branch 3 at q = (1/11, 0, 0), ×2, 32 cm⁻¹, 4.3 km/s, 2.0 ps, 1.2%; branch 3 at q = (1/11, 0, −1/7), ×2, 42 cm⁻¹, 4.5 km/s, 2.1 ps, 1.2%; branch 2 at q = (0, 0, 1/7), ×2, 20 cm⁻¹, 3.6 km/s, 2.9 ps, 1.1%. The modes nearest Γ also stand for the longer waves that the mesh misses, so their shares, and those of the lowest frequencies, depend on the mesh. The four-phonon rates are sampled at random, so the lifetime and share of a mode that is scattered mostly that way can be far off.", "It would be 31% higher without four-phonon scattering, the same with one isotope of each element, and the same by relaxation times, which treat every collision as resisting the flow. Tunnelling between modes gives 57% of it, or 0.52 W/(m K), which is left out of the shares of the heat above. Our own correction for the longest sound waves, which phono3py's mesh samples poorly, gives 5% of the conductivity. In grains of 100 nm, whose walls scatter every phonon, it is 0.88 W/(m K), or 98% as much. That includes 0.52 W/(m K) of tunnelling, which was calculated again with the walls' scattering added to the modes' widths. Of the heat in those grains, tunnelling aside, half is carried below 81 cm⁻¹ and nine tenths below 417, and the lowest three branches carry 49%. With tunnelling, the conductivity within such a grain is 0.85 W/(m K) along a, 1.16 along b and 0.82 along c. Tunnelling isn't calculated again for the mean values without four-phonon scattering and with one isotope of each element, but is held at 0.52 W/(m K).", "By the fitted force constants, the lowest optical mode at Γ is 68 cm⁻¹, with 63% of its kinetic energy on Sr, 22% on O and 12% on Cu; and the lowest mode of the waves that double the cell, at q = (0, 1/2, 0), is 28 cm⁻¹, with 54% of its kinetic energy on Sr, 26% on O (13% on O3) and 11% on Cu. Under 40 cm⁻¹ the fit can be off by tens of cm⁻¹, and can hide a weak instability. A mode can be low because its atoms are heavy, so these shares needn't show which atom is held most loosely.", "At 600 K its phonons are strongly damped. Heat then also shifts their frequencies, which is left out, and can change the value by a third or more.", "A separate calculation of its harmonic spectrum, by frozen waves, found no imaginary mode at its own wavevectors.", "The remaining notes are on the crystal's structure and ground state.", "The crystal's relaxation began in space group R-3 with 12 atoms in the primitive cell, and didn't keep that symmetry.", "Without a U, the gap in r²SCAN of a compound with moments on an open d shell can be several times too narrow."]}, "run_times": {"this_property": ["Drawing of randomly displaced supercells: 3 s on 4 vCPUs (AMD EPYC).", "r²SCAN single point, 146 runs (spin-polarised): from 16 s (48 atoms, 2×2×2 k-mesh) to 79 s (60 atoms, 18 k-points) on 16 vCPUs (Intel Xeon), summing to 80 min.", "PBEsol+U single point, 4 runs (12 atoms, spin-polarised): from 13 s (40 k-points, light settings) to 24 s (75 k-points) on 4 vCPUs (Intel Xeon), summing to 70 s.", "PBEsol+U single point (12 atoms, 288 k-points, spin-polarised): 19 s on 16 vCPUs (Intel Xeon).", "PBEsol+U search for the lowest filling of the orbitals, 2 runs (12 atoms, 18 k-points, spin-polarised, light settings): 10 to 20 s each on 4 vCPUs (Intel Xeon).", "PBEsol+U relaxation (12 atoms, 75 k-points, spin-polarised, 6 steps): 14 s on 16 vCPUs (Intel Xeon).", "PBEsol+U single point with band energies, 2 runs (12 atoms, 288 k-points, spin-polarised): 20 s (bands at 60 k-points) and 44 s (bands at 232 k-points) on 16 vCPUs (Intel Xeon).", "PBEsol+U DFPT permittivity and Born charges with their ground state (12 atoms, 108 k-points, further k-points of its own for the field's response, spin-polarised): 65 s on 16 vCPUs (Intel Xeon).", "phono3py and FourPhonon, phonon Boltzmann transport with three-phonon scattering and randomly sampled four-phonon processes, after a fit of force constants to given forces (12 atoms, 847 three-phonon q-points): 13 min on 16 vCPUs (AMD EPYC).", "Together these used 26 vCPU-hours."]}}